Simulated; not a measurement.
{"formula": "Ti6RhSe2", "space_group": "P-62m", "property": "electric field gradients and quadrupole couplings", "method": {"name": "r²SCAN", "program": "dft", "known_error": "In our tests on 74 crystals, 83 quadrupole couplings of various elements lay typically 10% from the measured ones, and within 25% four times in five, though small ones can be far off."}, "notes": ["The gradients are for atoms at rest. Vzz is the tensor's principal value of largest size. A coupling is the size of eQVzz/h, for the isotope's tabulated quadrupole moment Q (Stone, IAEA, INDC(NDS)-0833, 2021). A site's number counts its element's sites in the structure's order."], "caution": "Some of these results are doubtful; see the notes after them.", "values": {"sites": {"Ti1": {"Vzz_1e21_V_per_m2": -5.81, "asymmetry": 0.54, "Vzz_axis": "at right angles to c (towards a neighbouring Rh)", "isotope": "49Ti", "quadrupole_coupling_size_MHz": 34.7, "highest_NQR_line_MHz": 7.21}, "Ti2": {"Vzz_1e21_V_per_m2": -3.37, "asymmetry": 0.81, "Vzz_axis": "along c", "isotope": "49Ti", "quadrupole_coupling_size_MHz": 20.1, "highest_NQR_line_MHz": 4.01}, "Rh": {"Vzz_1e21_V_per_m2": 16.0, "asymmetry": 0.0}, "Se": {"Vzz_1e21_V_per_m2": -4.01, "asymmetry": 0.0}}}, "structure": {"cell": {"a": 7.002, "c": 3.402}, "sites": [["Ti", "3f", 0.4163, 0, 0], ["Ti", "3g", 0.7416, 0, 0.5], ["Rh", "1a", 0, 0, 0], ["Se", "2d", "1/3", "2/3", 0.5]], "relaxed_in": "r²SCAN", "starting_structure": "a calculated one from the Alexandria database"}, "ground_state": {"method": "r²SCAN", "program": "dft", "energy_above_hull_meV_per_atom": 71, "magnetic_order": "none"}, "notes_on_the_results": {"notes": ["At Rh and Se, a coarser mesh of k-points may change the gradient by up to a quarter, or by 0.04 × 10²¹ V/m² where it is small.", "Where the asymmetry is near 1, Vzz's sign and axis say little."]}, "run_times": {"this_property": ["r²SCAN single point with electric field gradients (9 atoms, 3,456 k-points): 16 s on 16 vCPUs (AMD EPYC).", "r²SCAN single point with electric field gradients (9 atoms, 1,539 k-points): 67 s on 4 vCPUs (Intel Xeon).", "Together these used 8.7 vCPU-minutes."]}}